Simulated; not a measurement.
{"formula": "K4Ru2OCl10", "space_group": "I4/mmm", "property": "effective masses", "method": {"name": "r²SCAN+rVV10 without spin–orbit coupling or phonons, as the bare bands' conductivity masses, averaged over each edge's carriers at 300 K", "program": "The DFT code and BoltzTraP2 26.3.1"}, "notes": ["A carrier's mass is the harmonic mean over directions.", "The distance to the next band is the least at one k-point, among the states within 0.1 eV of the edge.", "Values are capped at 50 mₑ. A heavier mass is only rough, and the interpolation's noise can make it far too light.", "Coordinates of k are in the reciprocal axes of the conventional cell."], "caution": "Some of these results are doubtful; see the notes after them.", "structure": {"cell": {"a": 7.055, "c": 16.827}, "sites": [["K", "4c", 0, 0.5, 0], ["K", "4d", 0, 0.5, 0.25], ["Ru", "4e", 0, 0, 0.1059], ["O", "2a", 0, 0, 0], ["Cl", "4e", 0, 0, 0.2436], ["Cl", "16m", 0.2381, 0.2381, 0.114]], "relaxed_in": "r²SCAN+rVV10", "starting_structure": "a calculated one from the Materials Project"}, "values": {"electron_mass_mₑ": 18, "electron_masses_by_direction_mₑ": {"in the ab plane": 31, "along c": 10}, "electron_density_of_states_mass_mₑ": 20, "effective_density_of_conduction_states_at_300_K_per_cm3": 2.3e+21, "conduction_bottom_at": "near k = (0.36, 0, 1)", "distance_to_the_next_conduction_band_eV": 0.0, "hole_mass_mₑ": 2.8, "hole_masses_by_direction_mₑ": {"in the ab plane": 1.8, "along c": "over 50"}, "hole_density_of_states_mass_mₑ": 5.4, "effective_density_of_valence_states_at_300_K_per_cm3": 3.1e+20, "valence_top_at": "zone-boundary point k = (0.5, 0.5, 0)", "distance_to_the_next_valence_band_eV": 0.0}, "ground_state": {"method": "r²SCAN+rVV10", "program": "dft", "energy_above_hull_meV_per_atom": 0, "magnetic_order": "none"}, "notes_on_the_results": {"notes": ["The conduction band comes within 0.02 eV of its bottom at the zone-boundary point k = (0.5, 0.5, 0) too.", "Holes, whose edge lies at the zone-boundary point k = (0.5, 0.5, 0): 1.84 mₑ in the ab plane and 2800 along c, with a harmonic mean of 2.76. Their density-of-states mass, with all bands and valleys, is 5.37 mₑ. At the edge's own wavevector, the next band lies 0.03 eV lower. Among the states within 0.1 eV of the edge, that vertical distance falls to zero.", "The gap of these bands, 0.75 eV, is well under HSE06's with spin–orbit coupling, 1.52, but HSE06 can overstate the gaps of such compounds, so either may be the nearer.", "The remaining notes are on the crystal's structure and ground state.", "At its size, the gap in r²SCAN+rVV10 is typically 20 to 40% too narrow, by our tests, and can be under half the real one."], "on_the_method": {"known_error": "We have no test on bands as narrow as its electrons', whose masses depend strongly on the functional, and whose real carriers often hop as small polarons."}}, "run_times": {"this_property": ["r²SCAN+rVV10 single point with band energies, 5 runs (17 atoms, 75 k-points): from 11 s (bands at 48 k-points) to 27 s (bands at 320 k-points) on 16 vCPUs (AMD EPYC), summing to 91 s.", "r²SCAN+rVV10 single point with band energies (17 atoms, 75 k-points, bands at 2 k-points): 16 s on 4 vCPUs (AMD EPYC).", "BoltzTraP2, band interpolation and Boltzmann transport (17 atoms, 6 bands, 156 irreducible k-points): 5 s on 4 vCPUs (AMD EPYC).", "Together these used 26 vCPU-minutes."]}}